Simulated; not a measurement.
{"formula": "Sn2S3", "space_group": "Pnma", "property": "relaxed structure and ground state", "method": {"name": "B3LYP", "program": "dft", "in_general": "The crystal is relaxed with density functional theory in a plane-wave PAW code, using B3LYP, a hybrid functional that was fitted to molecules, with a fifth of exact exchange, with spin. DFT starts from a learned potential's guess (PET-MAD or PET-OMat) where that lies near the starting structure, and from the starting structure too where the guess goes far. A few collinear magnetic orders are tried wherever a moment survives, and the relaxation keeps the starting symmetry unless such an order lowers it. All this is at 0 K, for perfectly ordered crystals, without zero-point energy, spin–orbit coupling, a Hubbard U or long-range dispersion forces. Here r²SCAN relaxes each crystal first and searches its magnetic orders. B3LYP then relaxes it again on a coarser k-mesh, and its energy is corrected to the usual mesh by the change that r²SCAN shows between the two. In HSE06, where we tested it, that leaves an error of about 2 meV per atom in an insulator, and up to 20 in a metal. Where both functionals give a crystal no moments and a gap of over 0.15 eV, and r²SCAN shows that the coarser mesh displaces its structure, that is corrected in the same way."}, "caution": "Some of these results are doubtful; see the notes after them.", "values": {"volume_Å3_per_atom": 29.29, "density_g_per_cm3": 3.78, "formation_energy_eV_per_atom": -0.395, "band_gap_eV": 2.25, "least_direct_gap_eV": 2.34, "magnetic_order": "none"}, "structure": {"cell": {"a": 9.8, "b": 3.818, "c": 15.653}, "sites": [["Sn", "4c", 0.0667, 0.25, 0.1591], ["Sn", "4c", 0.1472, 0.25, 0.5492], ["S", "4c", 0.0231, 0.25, 0.4039], ["S", "4c", 0.186, 0.25, 1.0047], ["S", "4c", 0.2583, 0.25, 0.6974]], "relaxed_in": "B3LYP", "starting_structure": "a measured one from the Crystallography Open Database", "before_relaxation": {"space_group": "Pnma", "cell": {"a": 8.878, "b": 3.751, "c": 14.02}, "sites": [["Sn", "4c", 0.0149, 0.25, 0.1694], ["Sn", "4c", 0.1649, 0.25, 0.552], ["S", "4c", 0.0195, 0.25, 0.3936], ["S", "4c", 0.1612, 0.25, 0.9952], ["S", "4c", 0.2863, 0.25, 0.7125]]}}, "measured": ["Measured at an unlisted temperature: a = 8.878 Å, b = 3.751 Å and c = 14.020 Å (Kniep et al., Acta Crystallographica B, 1982; COD 9011236). The relaxed volume is 25.4% larger. In the measured cell, the relaxed fractional coordinates put the farthest atom 0.48 Å from its measured place."], "notes_on_the_results": {"notes": ["Relaxed Sn₂S₃: space group Pnma, 20 atoms in the primitive cell, 29.29 Å³ per atom, 3.78 g/cm³", "Neighbours: Sn1 has 3 S (2 at 2.64 and 1 at 2.68 Å) [SnS₃ trigonal pyramid]. Sn2 has 6 S at 2.56 to 2.64 Å [SnS₆ octahedron, angles 87 to 94°]. S1 has 3 Sn (1 at 2.58 and 2 at 2.64 Å). S2 has 3 Sn (2 at 2.61 and 1 at 2.68 Å). S3 has 3 Sn (1 at 2.56 and 2 at 2.64 Å). The shortest Sn–Sn distance is 3.79 Å.", "The strongest bonds, judged by their lengths, form chains, and the shortest contact between those is Sn–S at 3.86 Å.", "Formation energy: −0.395 eV per atom, from grey Sn (space group Fd-3m) and orthorhombic S₈ (space group Fddd).", "Magnetism: no moments.", "r²SCAN had relaxed the crystal to 24.89 Å³ per atom.", "Band gap (B3LYP): 2.25 eV, indirect, from a point near k = (0.17, 0, 0) to the zone-boundary point k = (0.5, 0, 0.5). At their nearest, the two edges' k-points lie 0.29 Å⁻¹ apart. The least direct gap is 2.34 eV, at a point near k = (0.28, 0, 0). On this structure r²SCAN's gap is 1.39 eV, and its least direct gap is 1.47 eV. Here k is in the reciprocal axes of the conventional cell."], "on_the_method": {"caveats": ["Its layers, chains or molecules are all but unbound in this functional, so its volume probably depends on where the relaxation stopped."]}}, "run_times": {"this_calculation": ["r²SCAN single point, 3 runs (20 atoms): from 13 s (20 k-points, spin-polarised) to 33 s (64 k-points) on 4 vCPUs, summing to 59 s.", "r²SCAN relaxation, 2 runs (20 atoms): 8 s (20 k-points, 8 steps) and 10 s (84 k-points, 2 steps) on 16 vCPUs.", "B3LYP relaxation, 2 runs (20 atoms): 85 s (12 k-points, 8 steps) and 1.8 min (10 k-points, 6 steps) on 16 vCPUs.", "r²SCAN single point with band energies, 3 runs (20 atoms, 20 k-points): from 7 s (bands at 22 k-points) to 11 s (bands at 44 k-points) on 16 vCPUs (AMD EPYC), summing to 26 s.", "B3LYP single point with band energies (20 atoms, 24 k-points, bands at 5 k-points): 47 s on 32 vCPUs (Intel Xeon).", "Together these used 92 vCPU-minutes."]}}